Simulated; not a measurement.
{"formula": "SrCa2MoO6", "space_group": "P2_1/c", "property": "elastic stiffness", "method": {"name": "r²SCAN, from the stresses under strains of about 1% with the atoms relaxed, at 0 K", "program": "dft", "known_error": "In our tests of r²SCAN on semiconductors and insulators without moments, the bulk modulus was typically 6% from the measured one (167 crystals), and the shear modulus 4%, mostly too high (57)."}, "notes": ["The constants are the independent ones, in Voigt's notation, with x along a and y in the plane of a and b.", "The first three moduli are a polycrystal's, as Hill's means of Reuss's and Voigt's bounds, and they give the sound speeds and the Debye temperature. The hydrostatic bulk modulus is a single crystal's, in the limit of zero pressure. The minimum conductivity is Cahill's estimate of what vibrations alone would carry in the same solid fully disordered, at high temperature, and isn't the crystal's.", "An elastically stable crystal can still have unstable vibrations.", "The remaining notes are on the crystal's structure and ground state.", "The gap in r²SCAN is typically 20 to 30% too narrow, by our tests."], "values": {"bulk_modulus_GPa": 111, "shear_modulus_GPa": 59.2, "young_modulus_GPa": 151, "poisson_ratio": 0.27, "elastically_stable": true, "elastic_constants_GPa": {"C11": 202, "C12": 83.7, "C13": 67.8, "C22": 223, "C23": 56.3, "C33": 171, "C44": 52.9, "C55": 66.3, "C66": 53.2, "C15": -4.1, "C25": -11.8, "C35": 19.3, "C46": -2.3}, "density_g_per_cm3": 4.38, "hydrostatic_bulk_modulus_GPa": 110, "bulk_modulus_bounds_GPa": [110, 112], "shear_modulus_bounds_GPa": [58.0, 60.4], "universal_anisotropy_index": 0.23, "bulk_over_shear_modulus": 1.88, "young_moduli_along_x_y_z_GPa": [157, 180, 136], "linear_compressibilities_along_x_y_z_per_TPa": [2.53, 2.47, 4.1], "longitudinal_sound_speed_km_per_s": 6.58, "transverse_sound_speed_km_per_s": 3.67, "mean_sound_speed_km_per_s": 4.09, "debye_temperature_K": 510, "minimum_lattice_thermal_conductivity_W_per_m_K": 1.4}, "structure": {"cell": {"a": 5.567, "b": 6.001, "c": 9.801, "beta": 123.67}, "sites": [["Sr", "2a", 0, 0, 0], ["Ca", "4e", 0.2177, 0.05, 0.7287], ["Mo", "2d", 0.5, 0, 0.5], ["O", "4e", 0.1728, 0.1587, 0.4628], ["O", "4e", 0.2546, 0.7384, 0.4053], ["O", "4e", 0.41, 0.0877, 0.2866]], "relaxed_in": "r²SCAN", "starting_structure": "a calculated one from the Alexandria database"}, "ground_state": {"method": "r²SCAN", "program": "dft", "energy_above_hull_meV_per_atom": 84, "magnetic_order": "none"}, "run_times": {"this_property": ["r²SCAN relaxation in a fixed cell for the elastic constants, 9 runs (20 atoms, 72 k-points): from 11 s (4 steps) to 39 s (5 steps) on 16 vCPUs, summing to 2.8 min."]}}